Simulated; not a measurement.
{"formula": "Sc3CuZn3", "space_group": "Imm2", "property": "Bader charges", "method": {"name": "r²SCAN, with Bader's analysis of the density", "program": "our DFT code", "known_error": "In our tests on over 100 crystals, our DFT code's and VASP's mean charges of an element differed by 0.01 e in the median, and by about 0.3 e at most, in perchlorates, where our DFT code's match a calculation with all the electrons."}, "notes": ["Sites are numbered by element in the order of the structure's list, and are given only where an element's atoms differ by 0.05 e or more.", "A Bader charge is not an oxidation state: in a salt it's usually smaller, and in an alloy it also counts how the atoms share the space.", "Our own script averages the atoms' charges, and gives any maximum of the density on a bond between two like atoms of a non-metal or metalloid to those atoms.", "Electrons between the atoms, as in an electride, count as an atom's unless the density has a maximum there."], "caution": "The crystal's structure or ground state is in some doubt; see the notes after the results.", "values": {"mean_charges_e": {"Sc": 1.44, "Cu": -0.99, "Zn": -1.11}, "charges_of_unlike_sites_e": {"Sc1": 1.39, "Sc2": 1.37, "Sc3": 1.56, "Zn1": -1.3, "Zn2": -1.26, "Zn3": -0.77}, "mean_basin_volumes_Å3": {"Sc": 12.8, "Cu": 19.2, "Zn": 22.6}}, "structure": {"cell": {"a": 3.264, "b": 4.262, "c": 18.035}, "sites": [["Sc", "2a", 0, 0, 0], ["Sc", "2a", 0, 0, 0.3882], ["Sc", "2b", 0, 0.5, 0.1861], ["Cu", "2b", 0, 0.5, 0.6237], ["Zn", "2a", 0, 0, 0.5505], ["Zn", "2a", 0, 0, 0.8322], ["Zn", "2b", 0, 0.5, 0.7569]], "relaxed_in": "r²SCAN", "starting_structure": "a calculated one from the Alexandria database"}, "ground_state": {"method": "r²SCAN", "program": "our DFT code", "energy_above_hull_meV_per_atom": 59, "magnetic_order": "ferromagnetic"}, "notes_on_the_results": {"notes": ["The remaining notes are on the crystal's structure and ground state.", "DFT often gives a metal weak moments that the real one lacks, so this one's may not be real."]}, "run_times": {"this_property": ["Our DFT code, r²SCAN single point with Bader charges (7 atoms, 720 k-points, spin-polarised): 55 s on 16 vCPUs (AMD EPYC)."]}}